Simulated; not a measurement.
{"formula": "LuV0.5As0.5O4", "space_group": "I4_1/amd", "property": "random alloy", "of": {"alloy": "LuV1-xAsxO4", "x": 0.5}, "method": {"name": "r²SCAN on a special quasirandom cell of 96 atoms, at 0 K and without the entropy of mixing; the gap is HSE06's without spin–orbit coupling, self-consistent on one k-point, plus what a dense mesh adds in the end members, and with degenerate band edges averaged", "program": "The DFT code, and icet 4.0 for the arrangement", "known_error": "In our tests on 35 oxides of early transition metals to which it gave over 4 eV, HSE06's gap was always wider than the measured one, mostly an edge of absorption, by 1.0 eV on average; in 15 alloys, mostly of tetrahedral semiconductors, its bowing was 0.2 eV off on average."}, "notes": ["In our tests two codes' mixing energies differed by up to 1.3 meV per atom, which here would be 0.03 eV in the interaction parameter.", "The distances are means over each shared site's 4 nearest atoms."], "values": {"band_gap_eV": 4.99, "band_gap_with_spin_orbit_eV": 4.99, "gap_type": "direct", "valence_top_at": "Γ", "conduction_bottom_at": "Γ", "bowing_at_this_x_eV": 0.97, "end_members_gaps_in_this_structure_eV": {"LuVO4": 4.48, "LuAsO4": 5.98}, "mixing_energy_meV_per_atom": -0.5, "interaction_parameter_eV_per_shared_site": -0.013, "formation_energy_eV_per_atom": -2.914, "density_g_per_cm3": 6.6, "volume_Å3_per_atom": 12.66, "volume_above_vegards_law_percent": 0.0, "mean_nearest_neighbour_distances_Å": {"V–O": 1.71, "As–O": 1.69}}, "structure": {"origin_choice": 2, "cell": {"a": 6.986, "c": 6.226}, "sites": [["Lu", "4a", 0, 0.75, 0.125], [{"V": 0.5, "As": 0.5}, "4b", 0, 0.25, 0.375], ["O", "16h", 0, 0.0651, 0.1985]], "relaxed_in": "r²SCAN", "starting_structure": "one between the relaxed LuVO4 and LuAsO4, both begun in the structure of LuVO4, which is a measured one from the Crystallography Open Database"}, "ground_state": {"method": "r²SCAN", "program": "dft", "energy_above_hull_meV_per_atom": 0}, "notes_on_the_results": {"notes": ["The structure is the supercell's average, in LuVO4's symmetry, and the atoms lie up to 0.04 Å from its sites. A learned potential took the relaxation's first steps, and DFT finished it.", "The formation energy is relative to hcp Lu (ferromagnetic in r²SCAN, unlike the real metal; the moments lower that metal by about 25 meV per Lu atom), black As (not its usual form), bcc V and O₂ molecules."]}, "run_times": {"this_property": ["r²SCAN single point, 2 runs (12 atoms): 7 s (4×4×4 k-mesh, spin-polarised) and 7 s (256 k-points) on 4 vCPUs.", "r²SCAN relaxation (12 atoms, 4×4×4 k-mesh, 5 steps): 8 s on 4 vCPUs (AMD EPYC 9R45).", "r²SCAN single point with band energies, 2 runs (12 atoms, 4×4×4 k-mesh): 4 s (bands at 4 k-points) and 6 s (bands at 60 k-points) on 4 vCPUs (AMD EPYC).", "The learned potential PET-MAD, first guess at the structure, which DFT may not use (12 atoms): 12 s on 4 vCPUs (AMD EPYC).", "r²SCAN single point, 5 runs (12 atoms): from 7 s (4×4×4 k-mesh) to 10 s (256 k-points) on 4 vCPUs (AMD EPYC), summing to 43 s.", "r²SCAN relaxation, 3 runs (12 atoms): from 8 s (45 k-points, 2 steps) to 12 s (45 k-points, 7 steps) on 4 vCPUs (AMD EPYC), summing to 32 s.", "r²SCAN relaxation (96 atoms, 2×2×2 k-mesh, 4 steps): 66 s on 16 vCPUs (AMD EPYC).", "r²SCAN single point with band energies, 5 runs (12 atoms): from 5 s (2×2×2 k-mesh, bands at 3 k-points) to 13 s (4×4×4 k-mesh, bands at 60 k-points) on 4 vCPUs (AMD EPYC), summing to 39 s.", "r²SCAN single point with band energies (96 atoms, 1 k-point, bands at 6 k-points): 38 s on 16 vCPUs (AMD EPYC).", "The learned potential PET-MAD, relaxations of the shaken end members, with the choice of their supercell (96 atoms): 61 s on 4 vCPUs (AMD EPYC).", "HSE06 single point with band energies, 4 runs (12 atoms, bands at 3 k-points): from 10 s (32 k-points) to 16 s (2×2×2 k-mesh) on 16 vCPUs (AMD EPYC), summing to 54 s.", "icet and the learned potential PET-MAD, search for a special quasirandom structure, and its relaxation to start DFT from (96 atoms): 35 s on 4 vCPUs (AMD EPYC).", "r²SCAN+SOC single point with band energies, 2 runs (12 atoms, 2×2×2 k-mesh, bands at 3 k-points): 10 s each on 4 vCPUs (AMD EPYC).", "HSE06 single point with unfolded bands (96 atoms, 1 k-point, bands at 3 k-points): 28 min on 16 vCPUs (AMD EPYC).", "Together these used 8.4 vCPU-hours.", "Its runs, timed or not, include those on its pure end members."]}}